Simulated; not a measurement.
{"material": "amorphous Si₅₉P₂₅Al₁₆ oxide", "family": "silicate glasses and oxynitrides", "design": {"base": "Si", "second": "P", "second_percent": 25, "third": "Al", "third_percent": 16, "fourth": null, "fourth_percent": 0, "nitrogen": 0}, "nominal_atomic_percent": {"Al": 5.25, "O": 67.16, "P": 8.21, "Si": 19.38}, "method": "One cell of this glass, which learned potentials quenched from the melt and DFT then relaxed. One cell's values scatter about the glass's. Springs kept the hot anions from pairing. So fast a quench leaves more disorder than a real glass has, and the composition may really crystallise or unmix. VASP then calculated the cells in r²SCAN+rVV10 at one k-point, without spin. A cell counts as relaxed if no force is over 0.15 eV/Å. A learned potential proposes how the ions follow a strain or a field, and directions in which it slides are pinned. That can leave one cell's modulus a fifth too high. The moduli are Voigt's averages, an upper bound. Neighbours are counted within 1.32 times the cation's usual distance to its three nearest anions, and their means are over the cations. The mean bond length averages each kind of bond's median. The formation energy is from the elements' crystals and molecules, whose runs had their own cutoff and k-meshes, with no correction. The electrons' responses are plain r²SCAN's. The spectrum is of independent electrons on a finer mesh, with the empty bands raised by HSE06's shift. Tauc's line is fitted where α is 30,000 to 200,000 per cm, and no gap is given where it ends well below the cells' lowest transitions. The index is at 633 nm, from ε∞ in a finite field, with that spectrum's dispersion.", "check_against_measurements": {"summary": "Against measurements on dense films and bulk glasses of oxides and oxynitrides, this method's mean error, and its root-mean-square error in a change, were: density 1% low and 5% (45 cases); Young's modulus 18% low and 21% (29 cases); index 1% high and 3% (34 cases); dielectric constant κ 3% low and 37% (76 cases); Tauc gap 13% low and 23% (31 cases, and 1 with no value). Over amorphous materials of all sorts, they were 1% high and 2% for 50 bond lengths, and 1% high and 13% for 53 coordination numbers. No formation energy or thermal conductivity was compared.", "properties": {"density": {"bar": "met", "least_change_taken_as_resolved": "12%"}, "Young's modulus": {"bar": "missed, with an error in a change of 21% (23% among films), against a bar of 11% and 64% for predicting no change", "least_change_taken_as_resolved": "26%"}, "refractive index": {"bar": "missed, with an error in a change of 4.1% among films, against a bar of 3.5% and 19% for predicting no change", "least_change_taken_as_resolved": "7%"}, "dielectric constant κ": {"bar": "missed, with an error in a change of 37% (45% among films), against a bar of 15% and 90% for predicting no change", "least_change_taken_as_resolved": "57%"}, "Tauc gap": {"bar": "missed, with an error in a change of 23%, against a bar of 9% and 39% for predicting no change", "least_change_taken_as_resolved": "26%"}, "mean bond length": {"bar": "missed, with an error in a change of 2.7% among films, against a bar of 2% and 22% for predicting no change", "least_change_taken_as_resolved": "4%"}, "mean coordination number": {"bar": "missed, with an error in a change of 13% (15% among films), against a bar of 10% and 69% for predicting no change", "least_change_taken_as_resolved": "17%"}}}, "atoms_in_the_cell": {"Al": 5, "O": 70, "P": 9, "Si": 20}, "density_g_per_cm3": 2.253, "youngs_modulus_gpa": 48.602, "mean_coordination": 4.029, "mean_bond_length_angstrom": 1.616, "formation_energy_ev_per_atom": -2.787, "static_dielectric_constant": 3.89, "refractive_index": 1.467, "tauc_gap_ev": 7.299, "bulk_modulus_gpa": 29.631, "shear_modulus_gpa": 19.811, "electronic_dielectric_constant": 2.13, "hse06_gap_between_levels_at_gamma_ev": 5.072, "failures": [], "structure_from_the_learned_potential": {"cubic_cell_side_angstrom": 11.552, "positions_angstrom": {"Al": [[0.056, 0.171, 1.128], [4.22, 0.841, 2.611], [1.86, 5.486, 9.748], [2.055, 8.515, 6.495], [7.988, 7.872, 5.444]], "O": [[4.833, 11.443, 6.252], [0.619, 7.852, 5.775], [6.925, 3.823, 1.213], [8.972, 11.108, 4.575], [7.248, 9.093, 4.336], [4.14, 2.605, 5.163], [8.904, 8.689, 11.489], [11.404, 8.999, 3.771], [2.265, 4.229, 4.962], [7.472, 10.57, 0.492], [3.071, 6.595, 9.235], [2.567, 3.885, 9.391], [7.952, 6.264, 10.689], [8.866, 9.498, 2.319], [2.828, 9.964, 5.775], [7.342, 6.363, 4.913], [9.664, 5.908, 7.776], [1.324, 8.6, 10.641], [7.358, 10.943, 6.708], [3.318, 7.345, 6.661], [9.675, 2.673, 7.759], [9.214, 5.115, 1.057], [4.4, 2.586, 8.338], [9.889, 0.167, 6.926], [2.483, 8.78, 3.102], [1.677, 3.871, 2.401], [0.327, 0.888, 8.473], [7.073, 8.497, 9.61], [8.42, 3.573, 10.686], [5.43, 2.078, 3.147], [3.0, 7.638, 0.838], [1.458, 9.046, 8.031], [4.197, 4.239, 3.237], [1.256, 5.993, 11.27], [1.444, 2.021, 4.237], [2.601, 0.887, 5.974], [7.262, 11.439, 2.786], [0.574, 5.549, 8.528], [10.971, 6.466, 3.993], [0.537, 0.451, 10.984], [8.091, 1.722, 5.882], [11.185, 10.161, 9.499], [5.957, 0.572, 8.572], [5.458, 6.924, 8.184], [3.959, 4.871, 7.49], [0.525, 7.943, 1.472], [5.312, 0.161, 1.295], [5.469, 9.581, 7.97], [9.985, 10.933, 0.636], [0.137, 1.691, 1.908], [10.91, 7.633, 9.158], [6.055, 2.502, 10.416], [6.463, 7.972, 0.573], [2.289, 3.001, 7.08], [2.79, 1.525, 2.009], [7.481, 1.422, 0.74], [0.913, 10.529, 1.947], [8.318, 4.356, 3.436], [10.342, 5.372, 10.16], [4.931, 7.542, 2.498], [9.881, 0.7, 9.593], [2.655, 6.252, 3.152], [7.034, 2.932, 7.996], [8.349, 4.264, 6.096], [5.082, 5.815, 0.572], [7.511, 8.169, 7.053], [7.026, 6.237, 2.178], [6.162, 3.937, 4.748], [3.877, 11.396, 4.002], [9.704, 8.208, 5.338]], "P": [[5.776, 6.794, 1.396], [8.906, 9.918, 0.843], [10.72, 6.1, 8.759], [5.004, 3.226, 4.056], [3.47, 11.289, 5.479], [6.812, 0.184, 1.348], [11.34, 0.1, 9.742], [3.27, 3.625, 8.077], [11.048, 7.739, 4.725]], "Si": [[0.542, 8.765, 9.26], [6.392, 8.232, 8.141], [9.024, 5.077, 10.997], [7.586, 4.829, 4.809], [2.443, 2.591, 5.43], [7.914, 4.877, 1.987], [3.911, 6.536, 7.889], [7.191, 2.882, 11.495], [1.495, 7.474, 0.248], [3.27, 7.543, 2.42], [8.269, 2.941, 6.947], [10.292, 1.236, 8.041], [8.559, 0.179, 6.0], [0.94, 9.072, 2.578], [1.466, 2.257, 2.613], [8.069, 10.196, 3.609], [7.559, 7.794, 10.924], [2.569, 4.699, 3.46], [5.894, 11.001, 7.39], [5.89, 2.162, 8.829]]}}, "structure_relaxed_by_dft": {"cubic_cell_side_angstrom": 11.558, "positions_angstrom": {"Al": [[0.041, 0.166, 1.131], [4.213, 0.845, 2.603], [1.855, 5.487, 9.723], [2.058, 8.536, 6.49], [7.984, 7.869, 5.435]], "O": [[4.818, 11.436, 6.249], [0.595, 7.897, 5.813], [6.939, 3.831, 1.236], [8.993, 11.119, 4.579], [7.255, 9.098, 4.338], [4.147, 2.607, 5.169], [8.889, 8.698, 11.503], [11.412, 8.978, 3.77], [2.265, 4.228, 4.971], [7.474, 10.587, 0.508], [3.038, 6.61, 9.181], [2.588, 3.902, 9.377], [7.95, 6.264, 10.718], [8.873, 9.521, 2.317], [2.818, 9.972, 5.75], [7.29, 6.371, 4.927], [9.654, 5.932, 7.799], [1.331, 8.6, 10.653], [7.344, 10.965, 6.685], [3.321, 7.353, 6.613], [9.694, 2.684, 7.771], [9.232, 5.123, 1.072], [4.428, 2.621, 8.333], [9.873, 0.163, 6.959], [2.487, 8.787, 3.093], [1.67, 3.872, 2.405], [0.321, 0.9, 8.495], [7.081, 8.489, 9.604], [8.433, 3.573, 10.712], [5.418, 2.082, 3.144], [3.008, 7.617, 0.837], [1.503, 9.066, 8.046], [4.187, 4.24, 3.248], [1.262, 5.988, 11.252], [1.451, 2.021, 4.24], [2.605, 0.882, 5.97], [7.268, 11.445, 2.795], [0.549, 5.52, 8.524], [11.081, 6.439, 4.02], [0.533, 0.454, 10.999], [8.112, 1.738, 5.883], [11.216, 10.172, 9.505], [5.95, 0.574, 8.57], [5.451, 6.932, 8.169], [3.958, 4.88, 7.461], [0.534, 7.925, 1.47], [5.316, 0.161, 1.309], [5.476, 9.584, 7.966], [9.986, 10.931, 0.622], [0.116, 1.681, 1.925], [10.952, 7.633, 9.152], [6.064, 2.498, 10.433], [6.45, 7.969, 0.568], [2.313, 2.996, 7.086], [2.777, 1.522, 2.006], [7.477, 1.427, 0.764], [0.888, 10.516, 1.938], [8.334, 4.385, 3.462], [10.345, 5.405, 10.175], [4.94, 7.542, 2.499], [9.883, 0.687, 9.619], [2.664, 6.257, 3.16], [7.059, 2.92, 8.021], [8.327, 4.286, 6.12], [5.09, 5.798, 0.603], [7.523, 8.178, 7.048], [7.04, 6.254, 2.181], [6.16, 3.933, 4.733], [3.879, 11.41, 3.999], [9.701, 8.15, 5.291]], "P": [[5.785, 6.792, 1.404], [8.903, 9.929, 0.843], [10.721, 6.106, 8.77], [4.999, 3.226, 4.055], [3.468, 11.293, 5.471], [6.813, 0.189, 1.365], [11.35, 0.099, 9.759], [3.29, 3.635, 8.068], [11.075, 7.722, 4.729]], "Si": [[0.566, 8.777, 9.261], [6.399, 8.236, 8.133], [9.034, 5.082, 11.017], [7.57, 4.84, 4.825], [2.449, 2.586, 5.436], [7.932, 4.889, 2.005], [3.907, 6.546, 7.85], [7.193, 2.889, 11.519], [1.502, 7.463, 0.242], [3.279, 7.543, 2.422], [8.282, 2.953, 6.958], [10.289, 1.238, 8.066], [8.563, 0.188, 6.001], [0.937, 9.063, 2.576], [1.454, 2.255, 2.613], [8.082, 10.206, 3.619], [7.553, 7.796, 10.929], [2.558, 4.705, 3.467], [5.888, 11.01, 7.385], [5.9, 2.161, 8.843]]}}, "run_times": ["melt and quench on the learned potential PET-MAD-S 1.6 (with VASP's single points, to correct its pressure), 4 runs (100 to 104 atoms): 4,002 to 9,952 s each on 4 vCPUs (AMD EPYC, Intel Xeon).", "r²SCAN+rVV10 relaxation in VASP, 6 runs (98 to 104 atoms): 297 to 533 s each on 16 vCPUs (AMD EPYC, Intel Xeon).", "melt and quench on the learned potential PET-MAD-S 1.6, 2 runs (98 to 104 atoms): 4,109 to 7,243 s each on 4 vCPUs (AMD EPYC, Intel Xeon).", "r²SCAN response to a field in VASP, 3 runs (103 to 104 atoms): 1,157 to 1,673 s each on 16 vCPUs (AMD EPYC).", "r²SCAN response to a field in VASP (again, by damped steps, as the Born charges had missed their sum rule), 2 runs (103 to 104 atoms): 1,020 to 2,982 s each on 16 vCPUs (AMD EPYC).", "r²SCAN+rVV10 force constants in VASP, 3 runs (103 to 104 atoms): 464 to 1,005 s each on 16 vCPUs (AMD EPYC).", "r²SCAN+rVV10 elastic constants in VASP, 5 runs (98 to 104 atoms): 850 to 1,082 s each on 16 vCPUs (AMD EPYC, Intel Xeon).", "HSE06 levels in VASP, 3 runs (103 to 104 atoms): 134 to 196 s each on 16 vCPUs (AMD EPYC, Intel Xeon).", "r²SCAN optical spectrum in VASP, 3 runs (103 to 104 atoms): 366 to 651 s each on 16 vCPUs (AMD EPYC, Intel Xeon)."]}